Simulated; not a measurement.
{"formula": "FePdAl2", "space_group": "P4/mmm", "property": "magnetic ground state among collinear orders", "method": {"name": "r²SCAN", "program": "dft", "known_error": "On metals of V to Ni other than oxides and halides in our tests, it told rightly whether a magnet has a net moment or is an antiferromagnet in 82 of 96, made strong magnets' net moments 14% too large on average, and gave moments to 13 of 22 that have no magnetic order. Its competing phases and elements may have used one too. Put on one zero, their energies agreed within 0.13 meV per atom in nine of ten, but about one magnetic run in fifty ended in another state."}, "notes": ["The moments are spins alone, and a site's is that within a sphere whose radius is about 0.4 of its atom's shortest bond.", "r²SCAN puts the magnetic metals Cr, Fe and Co too low in energy beside many of their compounds, so one that has been made can seem unstable, most of all where that element is among its competing phases.", "Plain r²SCAN's moments in the antiferromagnetic metals that we tested were about right where the measured ones are large, but 1 to 2 μB too high where those are about 2 μB or less. Plain r²SCAN also gives moments, small or large, to many metals that have no magnetic order."], "caution": "Some of these results are doubtful; see the notes after them.", "structure": {"cell": {"a": 2.936, "c": 6.029}, "sites": [["Fe", "1a", 0, 0, 0], ["Pd", "1b", 0, 0, 0.5], ["Al", "2h", 0.5, 0.5, 0.2244]], "relaxed_in": "r²SCAN", "starting_structure": "a calculated one from the Open Quantum Materials Database"}, "values": {"magnetic_order": "antiferromagnetic", "kind_of_order_is_decided_in_this_method": true, "net_moment_μB_per_formula_unit": 0.0, "site_moments_μB": {"Fe": [1.38, -1.38], "Pd": [0.06, -0.06]}, "list_of_orders": [{"order": "the ground state's order (spins opposed in all of the Fe–Fe pairs at 2.94 Å and none at 6.03 Å)", "energy_meV_per_magnetic_atom": -256}, {"order": "spins opposed in all of the Fe–Fe pairs at 2.94 Å and all at 6.03 Å", "energy_meV_per_magnetic_atom": -229}, {"order": "spins opposed in half of the Fe–Fe pairs at 2.94 Å and all at 6.03 Å (0.5 μB on Fe)", "energy_meV_per_magnetic_atom": -156}, {"order": "parallel spins (1.8 μB on Fe)", "energy_meV_per_magnetic_atom": 0}]}, "ground_state": {"method": "r²SCAN", "program": "dft", "energy_above_hull_meV_per_atom": 10}, "notes_on_the_results": {"notes": ["By their coarse meshes of k-points, the list's energies can be several meV off.", "Learned potentials relaxed some other structures of this formula and put them higher, and DFT didn't calculate them, so one may still be lower.", "Spins are opposed in all of the Fe–Fe pairs at 2.94 Å and in none at 4.15 Å. The spins form alternating (110) layers, 2.1 Å apart.", "This is the lowest state found from 19 collinear starts. The list's distances and energies, per Fe, are from rougher runs with fewer k-points, on one structure close to the final one. With the two compared states relaxed and with the full k-points, this state lies 229 meV per Fe below parallel spins."]}}